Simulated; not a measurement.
{"material": "amorphous SiO₂/largely crystalline HfO₂ with an oxide layer of 50% Al and 50% La", "family": "dipole layers between amorphous silica and largely crystalline hafnia", "design": {"dopant": "Al", "codopant": "La", "share": 50}, "added_cations_1e14_per_cm2": {"Al": 3.63, "La": 3.63}, "method": "Learned potentials made this structure. NEP89 quenched the two films, and PET-MAD relaxed them, and then, with every mass set to 25 u, melted the middle of the stack at 5000 K, held it at 3200 K for 4.5 ps, cooled it to 1400 K in 9 ps and then to 100 K, and relaxed it. r²SCAN at 500 eV (PAW, Γ point, dipole correction) then relaxed it for up to 12 steps, towards 0.12 eV/Å. Atoms tagged 0 stayed where the potentials put them, and those tagged 2 moved as one body. The undoped stacks' and crystalline oxides' values were calculated beforehand in the DFT code, with the same PAW files. A threshold shift is the vacuum step of a blank, which is the same stack with a layer of HfO₂, less this stack's.", "check_against_measurements": "This method missed its check: for six elements, differences between mean shifts were 0.32 V off, where 0.25 was allowed and predicting no change gives 0.44. That supports a large change's direction, and not its size. The other quantities are unchecked. Measured with Al alone, in other stacks: +40 mV for each 10¹⁴/cm² (Suarez-Segovia et al., IEEE Electron Device Letters), and +0.12 V for 0.56 nm of its oxide (Zheng et al., IEEE Transactions on Electron Devices, 2022).", "limits": "There is no silicon channel, gate metal or fixed charge, and the layer was put at the interface by hand. The potentials have no explicit long-range electrostatics. PET-MAD's energies favour large dipoles more than r²SCAN's do, so it probably exaggerates differences between layers. The slab's free faces can set its gap. The melt's height is fixed by an assumed volume for each oxide, which the added thickness mostly repeats.", "note": "This is one small glass. Its step scatters from glass to glass by 0.6 to 1.2 V, depending on the layer, so only the mean of many is a prediction. A state's shares are as the DFT code divides it among the atoms, and another division would give other shares.", "zero_of_the_shifts": "The blank only adds HfO₂ to HfO₂, which should shift nothing, yet its vacuum step lies 0.26 ± 0.05 V from that of the stack with no layer, for an unknown cause. So the zero of these shifts is unsure by about that much, and those from the blank were mostly more negative than the measured ones.", "threshold_shift_of_all_cells_V": {"mean": -0.405, "standard_error": 0.08, "cells": 128, "mean_from_the_stack_with_no_layer": -0.14}, "r2SCAN": {"vacuum_step_hafnia_less_silica_eV": 0.637, "slab_gap_eV": 3.434, "highest_filled_state_shares": {"Si": 0.0, "O": 0.94, "Hf": 0.04, "La": 0.02, "Al": 0.01}, "lowest_empty_state_shares": {"Si": 0.26, "O": 0.69, "Hf": 0.0, "La": 0.05, "Al": 0.0}, "threshold_shift_V": -2.055, "largest_force_left_eV_per_angstrom": 0.119, "dopants": {"Al": {"effective_coordination_number": 4.1, "oxygen_bond_angstrom": 1.773, "share_of_its_oxygens_on_Si": 0.56, "share_of_its_oxygens_on_Hf": 0.5}, "La": {"effective_coordination_number": 5.25, "oxygen_bond_angstrom": 2.425, "share_of_its_oxygens_on_Si": 0.45, "share_of_its_oxygens_on_Hf": 0.65}}, "Si_O_Si_bridges": 41, "oxygens_on_one_Si": 14, "O_O_bonds": 0}, "structure_from_the_learned_potentials": {"cell_angstrom": [10.5, 10.5, 29.0], "elements": "Si O O Si Si Si Si O O Si Si O Si O O O O O O Si O O Si O O O O Si O Si O Si O O O O O O Si O O O Si O Si O Si Si O Si O Si Si O O Si O O O O O O O Si O Si O O O O O O O O O Hf Hf Hf O O O Hf O Hf O Hf O Hf Hf Hf O O O Hf O O Hf Hf O O Hf Hf O O O Hf O O Hf O O Hf O O O O O Hf Hf O O Hf O O Hf O O Hf Hf O O O O O O O O O O O Hf O O O O O La La O Al O O O O O Al La O La O O O Al Al", "tags": "00011000001101010111011001100101111101110100111110001101111001001010101012121222221222212211211211212121112211121121212211221222211121121121112211111111111111111111", "positions_angstrom": [[0.76, 0.581, 5.885], [4.452, 4.374, 8.051], [8.65, 3.185, 6.774], [3.932, 3.48, 12.004], [9.493, 4.171, 10.625], [4.683, 7.5, 6.585], [5.706, 1.906, 5.978], [0.191, 9.733, 6.592], [2.17, 0.05, 5.233], [8.631, 1.666, 6.185], [5.822, 8.416, 9.734], [4.473, 7.617, 10.258], [9.533, 9.768, 7.735], [2.532, 4.752, 15.398], [4.379, 6.017, 5.972], [9.034, 9.743, 12.524], [1.183, 1.844, 6.811], [1.389, 10.452, 11.226], [0.342, 5.882, 15.993], [8.469, 10.398, 13.882], [5.341, 3.475, 5.713], [5.702, 9.723, 8.721], [6.808, 4.542, 12.438], [3.704, 10.429, 7.488], [3.813, 7.754, 7.941], [1.993, 8.478, 9.578], [1.778, 6.25, 13.066], [9.352, 4.511, 7.378], [2.787, 3.875, 6.074], [2.927, 5.673, 14.098], [4.206, 8.718, 5.594], [9.511, 6.091, 15.172], [10.16, 9.747, 9.352], [7.311, 6.682, 18.536], [5.604, 8.639, 16.413], [3.87, 10.174, 12.205], [7.197, 1.58, 5.435], [6.128, 9.261, 11.098], [3.177, 4.432, 9.104], [6.41, 6.026, 12.743], [8.646, 0.603, 7.428], [3.625, 4.039, 10.556], [1.56, 3.396, 7.022], [2.054, 3.38, 8.567], [3.161, 7.408, 9.336], [3.631, 4.464, 13.225], [0.332, 6.466, 12.346], [2.494, 0.564, 12.32], [9.883, 2.651, 10.921], [7.62, 7.162, 7.733], [9.89, 1.242, 5.192], [4.726, 0.668, 8.518], [5.156, 0.074, 11.32], [3.08, 2.107, 12.181], [8.622, 8.436, 7.73], [0.814, 9.106, 10.472], [6.944, 7.302, 9.251], [4.402, 0.934, 10.051], [5.334, 1.518, 14.48], [9.582, 4.357, 8.974], [0.354, 4.46, 6.743], [10.483, 5.309, 11.246], [4.675, 0.869, 5.258], [4.265, 4.461, 6.427], [6.283, 1.088, 11.794], [3.661, 10.243, 5.863], [2.551, 5.919, 9.261], [8.454, 5.859, 7.149], [3.87, 6.874, 14.615], [5.608, 1.663, 7.595], [8.158, 1.436, 13.411], [6.298, 7.531, 6.846], [10.273, 1.706, 20.123], [6.563, 1.698, 23.806], [5.019, 8.787, 20.174], [5.125, 1.697, 22.28], [6.19, 2.07, 18.621], [10.38, 5.193, 22.276], [6.237, 10.446, 21.993], [9.008, 5.191, 23.744], [3.711, 6.953, 21.8], [10.375, 1.697, 22.277], [10.266, 0.032, 18.02], [5.122, 8.698, 22.286], [3.709, 10.45, 21.797], [7.71, 10.446, 23.378], [8.969, 3.437, 21.792], [3.242, 6.829, 19.604], [7.713, 6.945, 23.378], [7.714, 3.442, 23.376], [2.481, 1.533, 19.292], [8.714, 7.505, 15.499], [3.752, 8.702, 23.758], [5.941, 0.143, 16.003], [8.498, 4.895, 15.491], [8.963, 6.947, 21.793], [3.781, 10.432, 19.677], [9.036, 10.342, 19.643], [1.311, 8.698, 23.805], [9.745, 5.211, 20.083], [2.46, 6.947, 23.382], [8.977, 3.368, 19.652], [6.246, 3.445, 21.984], [9.744, 6.307, 13.531], [7.791, 9.709, 17.461], [3.276, 3.531, 19.638], [0.996, 3.445, 21.985], [6.569, 5.193, 23.806], [0.774, 1.828, 18.114], [1.359, 1.491, 16.201], [2.751, 8.887, 18.979], [2.462, 3.445, 23.379], [3.952, 0.232, 16.183], [5.438, 0.126, 18.29], [0.989, 6.947, 21.992], [4.88, 1.818, 20.182], [0.987, 10.448, 21.991], [9.048, 7.103, 19.648], [2.458, 10.448, 23.382], [9.004, 8.697, 23.748], [7.731, 8.789, 19.898], [6.287, 8.561, 18.504], [3.753, 1.698, 23.754], [3.718, 3.444, 21.796], [5.839, 5.299, 18.229], [6.238, 6.948, 21.994], [1.316, 5.194, 23.805], [10.374, 8.698, 22.278], [5.129, 5.194, 22.281], [9.818, 3.12, 17.92], [9.951, 7.564, 17.99], [10.226, 8.73, 20.254], [8.96, 10.448, 21.791], [2.249, 5.156, 20.057], [4.637, 3.43, 18.063], [6.564, 8.696, 23.808], [1.99, 3.614, 17.799], [1.017, 9.117, 15.891], [1.311, 1.7, 23.806], [7.788, 1.495, 19.617], [9.593, 8.947, 16.712], [2.376, 6.45, 17.776], [3.757, 5.196, 23.75], [9.003, 1.692, 23.751], [9.593, 10.5, 15.056], [7.098, 9.749, 14.494], [3.104, 8.368, 16.541], [6.364, 7.107, 14.77], [4.783, 7.054, 18.224], [0.868, 0.191, 15.143], [5.584, 3.435, 12.005], [6.753, 2.202, 16.578], [4.776, 5.188, 20.039], [7.156, 3.908, 18.935], [7.972, 4.35, 11.302], [7.166, 3.798, 15.67], [8.662, 0.817, 11.029], [0.351, 7.906, 11.485], [3.475, 2.493, 15.816], [7.017, 3.66, 13.853], [1.817, 0.481, 13.74], [5.966, 4.994, 16.222], [1.616, 5.145, 16.912], [6.475, 2.014, 13.297]]}, "structure_after_r2SCAN": {"cell_angstrom": [10.5, 10.5, 29.0], "elements": "Si O O Si Si Si Si O O Si Si O Si O O O O O O Si O O Si O O O O Si O Si O Si O O O O O O Si O O O Si O Si O Si Si O Si O Si Si O O Si O O O O O O O Si O Si O O O O O O O O O Hf Hf Hf O O O Hf O Hf O Hf O Hf Hf Hf O O O Hf O O Hf Hf O O Hf Hf O O O Hf O O Hf O O Hf O O O O O Hf Hf O O Hf O O Hf O O Hf Hf O O O O O O O O O O O Hf O O O O O La La O Al O O O O O Al La O La O O O Al Al", "tags": "00011000001101010111011001100101111101110100111110001101111001001010101012121222221222212211211211212121112211121121212211221222211121121121112211111111111111111111", "positions_angstrom": [[0.76, 0.581, 5.885], [4.452, 4.374, 8.051], [8.65, 3.185, 6.774], [3.984, 3.732, 11.968], [9.569, 4.388, 10.637], [4.683, 7.5, 6.585], [5.706, 1.906, 5.978], [0.191, 9.733, 6.592], [2.17, 0.05, 5.233], [8.631, 1.666, 6.185], [5.79, 8.445, 9.786], [4.422, 7.632, 10.263], [9.533, 9.768, 7.735], [2.553, 5.276, 15.298], [4.379, 6.017, 5.972], [9.048, 10.159, 12.332], [1.183, 1.844, 6.811], [1.512, 10.685, 11.045], [0.363, 6.446, 15.913], [8.477, 10.863, 13.671], [5.341, 3.475, 5.713], [5.695, 9.74, 8.74], [6.85, 4.87, 12.324], [3.704, 10.429, 7.488], [3.813, 7.754, 7.941], [1.986, 8.56, 9.524], [1.848, 6.477, 12.849], [9.352, 4.511, 7.378], [2.787, 3.875, 6.074], [2.998, 6.038, 13.938], [4.206, 8.718, 5.594], [9.526, 6.554, 15.081], [10.185, 9.872, 9.291], [7.328, 7.311, 18.419], [5.518, 9.148, 16.141], [3.872, 10.398, 12.259], [7.197, 1.58, 5.435], [6.033, 9.33, 11.142], [3.141, 4.504, 9.071], [6.457, 6.368, 12.51], [8.646, 0.603, 7.428], [3.603, 4.336, 10.556], [1.56, 3.396, 7.022], [2.054, 3.38, 8.567], [3.116, 7.445, 9.318], [3.703, 4.699, 13.218], [0.365, 6.754, 12.251], [2.516, 0.833, 12.221], [10.064, 2.926, 11.022], [7.62, 7.162, 7.733], [9.89, 1.242, 5.192], [4.726, 0.668, 8.518], [5.156, 0.211, 11.33], [3.158, 2.349, 12.061], [8.622, 8.436, 7.73], [0.871, 9.32, 10.409], [6.915, 7.343, 9.249], [4.365, 0.98, 10.021], [5.316, 1.93, 14.291], [9.582, 4.357, 8.974], [0.354, 4.46, 6.743], [10.472, 5.64, 11.12], [4.675, 0.869, 5.258], [4.265, 4.461, 6.427], [6.274, 1.278, 11.68], [3.661, 10.243, 5.863], [2.462, 5.979, 9.106], [8.454, 5.859, 7.149], [3.923, 7.29, 14.32], [5.608, 1.663, 7.595], [8.178, 1.886, 13.141], [6.298, 7.531, 6.846], [10.336, 2.372, 19.956], [6.622, 2.374, 23.648], [5.082, 9.428, 20.013], [5.184, 2.373, 22.123], [6.23, 2.68, 18.452], [10.44, 5.868, 22.118], [6.296, 11.122, 21.836], [9.067, 5.867, 23.587], [3.77, 7.628, 21.643], [10.434, 2.372, 22.12], [10.161, 0.688, 17.808], [5.182, 9.374, 22.128], [3.768, 11.126, 21.64], [7.77, 11.121, 23.22], [9.029, 4.112, 21.635], [3.303, 7.45, 19.468], [7.772, 7.62, 23.221], [7.773, 4.117, 23.218], [2.521, 2.129, 19.099], [8.717, 7.977, 15.325], [3.811, 9.378, 23.6], [5.937, 0.631, 15.834], [8.575, 5.31, 15.376], [9.022, 7.622, 21.636], [3.823, 11.058, 19.506], [9.13, 11.028, 19.549], [1.37, 9.373, 23.648], [9.765, 5.878, 19.916], [2.52, 7.622, 23.225], [9.015, 4.035, 19.48], [6.305, 4.121, 21.827], [9.802, 6.654, 13.44], [7.65, 10.262, 17.031], [3.322, 4.157, 19.493], [1.056, 4.12, 21.828], [6.628, 5.868, 23.648], [0.788, 2.441, 17.94], [1.346, 2.108, 16.005], [2.807, 9.499, 18.82], [2.521, 4.12, 23.222], [3.921, 0.789, 16.109], [5.473, 0.729, 18.116], [1.049, 7.622, 21.834], [4.924, 2.463, 20.013], [1.047, 11.123, 21.834], [9.075, 7.768, 19.488], [2.517, 11.124, 23.224], [9.063, 9.372, 23.591], [7.791, 9.512, 19.612], [6.297, 9.168, 18.31], [3.812, 2.373, 23.597], [3.778, 4.119, 21.639], [5.876, 5.919, 18.045], [6.297, 7.623, 21.837], [1.376, 5.87, 23.648], [10.434, 9.373, 22.12], [5.188, 5.87, 22.124], [9.872, 3.778, 17.764], [9.954, 8.195, 17.826], [10.276, 9.394, 20.092], [9.019, 11.123, 21.634], [2.308, 5.786, 19.934], [4.678, 4.06, 17.9], [6.623, 9.372, 23.651], [2.025, 4.202, 17.69], [0.982, 9.708, 15.801], [1.37, 2.376, 23.649], [7.837, 2.146, 19.441], [9.528, 9.523, 16.523], [2.427, 7.022, 17.64], [3.816, 5.871, 23.593], [9.062, 2.367, 23.593], [9.57, 11.028, 14.853], [7.091, 10.235, 14.244], [3.082, 8.906, 16.38], [6.353, 7.673, 14.483], [4.814, 7.676, 18.048], [0.836, 0.761, 15.022], [5.641, 3.705, 11.875], [6.7, 2.768, 16.395], [4.827, 5.829, 19.866], [7.202, 4.53, 18.723], [8.021, 4.534, 11.222], [7.165, 4.33, 15.528], [8.701, 1.204, 10.842], [0.362, 8.208, 11.463], [3.535, 3.033, 15.734], [7.008, 4.048, 13.749], [1.708, 0.836, 13.557], [6.033, 5.615, 16.032], [1.647, 5.713, 16.804], [6.471, 2.375, 13.111]]}, "run_times": ["melt and quench of 2 cells with the learned potential PET-MAD, 64 runs (164 atoms): 2,289 to 4,539 s each on 4 vCPUs (AMD EPYC, Intel Xeon).", "r²SCAN relaxation, 128 runs (164 atoms): 127 to 995 s each on 16 vCPUs (AMD EPYC, Intel Xeon).", "HSE06 single point, 4 runs (164 atoms): 463 to 758 s each on 16 vCPUs (AMD EPYC)."]}